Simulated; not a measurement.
{"formula": "V2Mo", "space_group": "C2/m", "property": "electric field gradients and quadrupole couplings", "method": {"name": "r²SCAN", "program": "dft", "known_error": "In our tests on 74 crystals, 83 quadrupole couplings of various elements lay typically 10% from the measured ones, and within 25% four times in five, though small ones can be far off."}, "notes": ["The gradients are for atoms at rest. Vzz is the tensor's principal value of largest size. A coupling is the size of eQVzz/h, for the isotope's tabulated quadrupole moment Q (Stone, IAEA, INDC(NDS)-0833, 2021). A site's number counts its element's sites in the structure's order."], "caution": "Some of these results are doubtful; see the notes after them.", "structure": {"cell": {"a": 9.703, "b": 3.042, "c": 6.062, "beta": 110.45}, "sites": [["V", "4i", 0.0031, 0, 0.254], ["V", "4i", 0.3353, 0, 0.4181], ["Mo", "4i", 0.3323, 0, 0.9132]], "relaxed_in": "r²SCAN", "starting_structure": "a calculated one from the Alexandria database"}, "values": {"sites": {"V1": {"Vzz_1e21_V_per_m2": -0.26, "asymmetry": 0.98, "isotope": "51V", "quadrupole_coupling_size_MHz": 0.328, "highest_NQR_line_MHz": 0.063}, "V2": {"Vzz_1e21_V_per_m2": 0.25, "asymmetry": 0.43, "Vzz_axis": "at 69° to its shortest bond (to V)", "isotope": "51V", "quadrupole_coupling_size_MHz": 0.316, "highest_NQR_line_MHz": 0.067}, "Mo": {"Vzz_1e21_V_per_m2": -2.25, "asymmetry": 0.15, "isotope": "95Mo", "quadrupole_coupling_size_MHz": 1.2, "highest_NQR_line_MHz": 0.358}}}, "ground_state": {"method": "r²SCAN", "program": "dft", "energy_above_hull_meV_per_atom": 18, "magnetic_order": "none"}, "notes_on_the_results": {"notes": ["At V1, a coarser mesh of k-points changes the gradient by 14%.", "At V2, a coarser mesh of k-points changes the gradient by 16%.", "By Löwdin's projections, V1's d orbitals hold 3.96 electrons, and dxy + dx²−y² − (dxz + dyz)/2 − dz² is +0.04, with z along the axis of Vzz; V2's d orbitals hold 3.97 electrons, and dxy + dx²−y² − (dxz + dyz)/2 − dz² is +0.03, with z along the axis of Vzz. These counts move charge from anions to cations, so they compare only between sites with like neighbours, and to about 0.03 electron. A positive imbalance makes Vzz more positive, but uneven p orbitals, which aren't counted, often outweigh it.", "At Mo, a coarser mesh of k-points may change the gradient by up to a quarter, or by 0.04 × 10²¹ V/m² where it is small.", "Where the asymmetry is near 1, Vzz's sign and axis say little.", "The remaining notes are on the crystal's structure and ground state.", "Another structure of this formula, one from Alexandria in space group C2/m too but with its atoms arranged differently, lies 7 meV per atom below the crystal."]}, "run_times": {"this_property": ["r²SCAN single point with electric field gradients, 2 runs (6 atoms): 14 s (2,304 k-points) and 16 s (5,445 k-points) on 16 vCPUs (AMD EPYC).", "r²SCAN single point (6 atoms, 1,120 k-points): 33 s on 4 vCPUs (AMD EPYC).", "Together these used 10 vCPU-minutes."]}}